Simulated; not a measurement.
{"film": "amorphous InGaZnO₄ of low density (4.75 g/cm³)", "defect": "one H in an oxygen vacancy", "method": "Plane-wave PAW DFT in VASP 6.6.1, with the potentials In_d, Ga_d_GW, Zn, O and H, at 450 eV, in a periodic amorphous cell of about 72 metal atoms, made self-consistent at the one k-point (¼, ¼, ¼). Each run begins with a rough one in PBEsol, which in a charged cell gives a BRMIX warning, as it starts from neutral atoms. Every run is a single point at a structure that r²SCAN relaxed in our DFT code, in a cell that a learned potential had quenched. A defect's structure is a minimum from a search about one site. It needn't be the lowest there, nor its charge the stable one. The cell has one defect for about 100 O, and a uniform background cancels any charge. Its O are matched to the perfect film's by the least movement, which also names any vacant site, and a distance from the defect is from the nearest of that site and its H. r²SCAN and LAK are meta-GGAs, and HSE06 is a screened hybrid. A shift is a core electron's binding energy, as XPS sees it, less its element's mean in the perfect cell. An initial-state shift has no hole, and is that of the depth of r²SCAN's 1s level, for the metals too. A shift with the hole comes from the cost in total energy of taking an electron from one atom's O 1s, In 3d, Ga 2p or Zn 2p shell and out of the cell, while the valence electrons relax, without spin, and the atoms and the other core electrons are held. That cost less the 1s level's depth is set against its mean over eight O, or two atoms of that metal, drawn at random from the perfect cell, and the difference is added to the initial-state shift. A defect's cell is aligned with the perfect one on the levels of the half of the atoms that lie furthest from the defect. The atoms described are any hydroxyl's O, the nearest metal to any H on metal and, where electrons are trapped, the nearby metal or pair of metals whose spheres gain most s electrons in r²SCAN. Beside an H, those must also match the metals that hold the electrons in our DFT code. If that leaves no O or no metal, the most changed one is added, which is that within 4 Å whose 1s level the defect moves most, up or down. In, Ga and Zn count as bonded to O within 2.65, 2.35 and 2.5 Å, and to H within 2.45, 2.2 and 2.25, and H to O within 1.3.", "film's_making": "The film is modelled by 8 cubic, periodic and stoichiometric cells of 168 atoms, with no surface and no hydrogen of their own. A learned potential cooled each from a melt, at 10 K/ps from 1,900 to 700 K, in a swollen box that it then released, which left it less dense, with wider voids. r²SCAN relaxed the cells to zero pressure, though a cube keeps a shear stress of about 1 GPa, and aged them: it put a vacancy (neutral, and +2) or a proton at each O, or a hydride beside each metal atom, relaxed, undid that and relaxed again, and kept any form that was over 0.04 eV lower with no O–O or metal–metal bond. A wider search can still find lower ones. A sputtered or ALD film isn't made so, and its structure may differ.", "known_errors": "An initial-state shift can have the wrong sign beside a defect: in our first 450 or so defects, r²SCAN's hole added 0.4 to 1.0 eV at a hydroxyl, and took 0.3 to 1.0 eV from a metal with trapped electrons, 0.2 ± 0.1 from a hydride's metal and 0.1 ± 0.2 from an O beside a vacancy. Beside a charged defect that was alone, with no free carriers, the shifts would be roughly 0.2 eV higher for each positive charge and lower for each negative one, which can be 100% of them, and that isn't added. The few drawn atoms leave the zero of the shifts with a hole unsure by about 0.04 eV, or 8% of a shift of 0.5 eV. In five defects' cells, a cutoff of 600 eV or four k-points moved r²SCAN's shifts by at most 0.01 eV, or 2% of their mean size. Between gases, such shifts were within about 5% of those of PySCF with all electrons, though each metal had only two or three gases. No larger cell was tried, and no second code has repeated a film.", "lab_check": "Against hydroxyls' measured O 1s shifts in eight crystalline hydroxides and oxyhydroxides, r²SCAN's were 14% (0.16 eV) off on average, mostly too small, which passes our bar of 25%. LAK's and HSE06's were 12% off. In amorphous InGaZnO₄, ZnGa₂O₄ and ZnAl₂O₄, seven separations of O 1s from a metal's line, less the same in that metal's own oxide, were 92% (0.23 eV) off in r²SCAN, which misses that bar, though the sources themselves scatter by 0.1 to 0.3 eV. The shifts of metal–metal bonds in GaSe and InSe had the right sign and were 33% too small, but are too few for a test. No shift at a vacancy or a hydride was checked.", "series": "XPS shifts: single H atoms in oxygen vacancies in amorphous InGaZnO₄ of low density (4.75 g/cm³)", "cell": {"name": "cell 2, site 127", "atoms_with_no_defect": "In24 Ga24 Zn24 O96", "side_Å": 13.91, "film's_density_g/cm³": 4.75}, "charge": "+1", "hydrogen_is": "H on metal", "metals_about_the_vacant_site_in_the_perfect_film": "InGa2", "atoms_within_4_Å_of_the_defect_or_described_below,_by_their_numbers_in_this_cell,_xyz_in_Å": "the vacant site: 0.51 -0.16 0.10; H 167: 0.00 0.00 0.00; In 16: -0.65 -1.18 -1.19; O 158: 1.18 -2.41 -1.01; Ga 36: 2.70 -1.50 -0.61; O 131: 2.61 0.07 -1.57; Ga 46: 0.31 2.74 0.41; O 74: -1.82 -2.20 0.30; O 146: 0.42 2.44 -1.48; O 166: -1.49 0.14 -2.62; O 96: -0.43 2.41 1.99; Zn 57: 2.54 1.92 -1.17; Zn 65: -1.10 -2.21 2.05; Zn 69: -0.19 0.92 3.09; O 100: 2.21 2.63 0.59; Ga 26: -0.51 1.63 -2.92; O 89: 3.20 -2.01 1.07; Zn 53: 2.75 -0.83 2.72; O 144: -0.90 -0.86 3.38; O 133: 1.83 0.89 3.31; O 86: 1.52 -2.22 3.25; Zn 66: 3.16 1.88 2.14; O 154: -0.74 -2.51 -2.93", "about_this_form": ["The film doesn't go back once this defect is undone, so its changes include a lasting rearrangement."], "atoms": [{"line": "O 1s of atom 166", "is": "the most changed O within 4 Å", "neighbours_(and_how_many_O_each_metal_has)": "Ga at 1.81 Å (4 O), Zn at 2.03 Å (4 O), In at 2.12 Å (4 O)", "from_the_defect_Å": 3.02, "in_the_perfect_film": "Ga at 1.81 Å (4 O), In at 2.06 Å (5 O), Zn at 2.09 Å (4 O)", "moved_from_there_Å": 0.07, "initial-state_shift_in_r²SCAN_eV": -0.23, "of_which_the_change_from_the_perfect_film_eV": -0.22, "shift_with_the_hole_eV": {"r²SCAN": -0.29, "LAK": -0.29, "HSE06": -0.31}}, {"line": "In 3d of atom 16", "is": "the nearest metal to an H on metal", "neighbours": "O at 2.12, 2.15, 2.19 and 2.21 Å; H at 1.80 Å; nearest metal Ga at 3.31 Å", "from_the_defect_Å": 1.8, "in_the_perfect_film": "O at 2.06, 2.09, 2.15, 2.18 and 2.23 Å; nearest metal Ga at 3.06 Å", "moved_from_there_Å": 0.23, "initial-state_shift_in_r²SCAN_eV": 0.2, "of_which_the_change_from_the_perfect_film_eV": -0.05, "shift_with_the_hole_eV": {"r²SCAN": 0.09, "LAK": 0.07, "HSE06": 0.09}}], "other_atoms_within_4_Å": {"columns": "the atom (and its neighbours), its distance from the defect in Å, its initial-state shift in r²SCAN, and the change in that from the perfect film, in eV", "rows": ["O 158 (InGa2) 2.60 0.21 0.21", "Ga 36 (4 O) 2.67 0.28 0.23", "O 131 (InGaZn) 2.70 0.42 0.22", "Ga 46 (4 O) 2.79 0.22 0.09", "O 74 (InGaZn) 2.87 0.38 -0.04", "O 146 (InGa2Zn, was InGa2) 2.88 0.62 0.11", "O 96 (InGaZn) 3.16 -0.31 -0.02", "Zn 57 (4 O, was 3 O) 3.18 0.14 -0.61", "Zn 65 (3 O) 3.21 1.19 0.36", "Zn 69 (4 O) 3.23 0.21 0.12", "O 100 (InGaZn2) 3.31 0.43 -0.16", "Ga 26 (4 O) 3.39 -0.08 0.08", "O 89 (In2GaZn) 3.41 0.22 0.07", "Zn 53 (4 O) 3.51 0.10 -0.12", "O 144 (GaZn2) 3.61 0.66 0.09", "O 133 (Zn4) 3.63 0.05 0.11", "O 86 (InGaZn) 3.90 -0.04 -0.02", "Zn 66 (4 O) 3.92 0.09 -0.03", "O 154 (In2Ga) 3.93 -0.11 0.14"]}, "initial-state_shifts_in_r²SCAN_of_the_cell's_95_O": {"mean_change_from_the_perfect_film_of_the_12_within_4_Å_eV": 0.04, "greatest_eV": {"here": 1.1, "at_the_same_sites_in_the_perfect_film": 1.26}, "number_over_+0.8_eV": {"here": 3, "at_the_same_sites_in_the_perfect_film": 3}}, "rough_addition_to_the_shifts_beside_the_defect_if_it_were_alone,_with_no_background_or_free_carriers,_as_a_point_charge_in_the_film's_calculated_static_permittivity_eV": 0.3, "mean_seconds_for_one_hole_on_16_vCPUs,_with_the_last_two_starting_from_r²SCAN's_orbitals": {"the start in PBEsol": 285, "r²SCAN": 487, "LAK": 546, "HSE06": 2668}, "run_times": ["r²SCAN ground state, with core levels and field gradients, in VASP, 2 runs (168 atoms): 542 to 572 s each on 16 vCPUs (Intel Xeon).", "single points with a core hole in r²SCAN, then LAK, then HSE06, in VASP, 2 runs (168 atoms): 3,970 to 4,005 s each on 16 vCPUs (AMD EPYC).", "LAK ground state, with core levels and field gradients, in VASP (168 atoms): 1,299 s on 16 vCPUs (AMD EPYC).", "HSE06 ground state, with core levels and field gradients, in VASP (168 atoms): 3,354 s on 16 vCPUs (AMD EPYC)."]}